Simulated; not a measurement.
{"property": "capture of carriers at a defect's level", "host": "Hf₀.₅Zr₀.₅O₂ in hafnia's polar orthorhombic form, with Hf and Zr in alternate (001) planes", "formula": "HfZrO4", "space_group": "Pc", "defect": "Mg on a site of Hf next to a vacancy of O", "symbol": "Mg_Hf–v_O", "level": "(0/-1)", "lies_on": "site 2 of O's 4 kinds (2 Hf and 1 Zr at a mean 2.11 Å in the crystal)", "series": ["Capture at the levels of Mg_Hf–v_O in Hf₀.₅Zr₀.₅O₂ in hafnia's polar orthorhombic form, with Hf and Zr in alternate (001) planes", "Capture at the (0/-1) level of Mg_Hf in Hf₀.₅Zr₀.₅O₂ in hafnia's polar orthorhombic form, with Hf and Zr in alternate (001) planes, alone and with a neighbouring defect", "Capture at the (0/-1) level of v_O in Hf₀.₅Zr₀.₅O₂ in hafnia's polar orthorhombic form, with Hf and Zr in alternate (001) planes, alone and with a neighbouring defect"], "method": "Every value is calculated by DFT, and not measured, in our plane-wave PAW DFT code. Each is under its method's name: the screened hybrid HSE06; DD-r²SCAN, which is r²SCAN with a share of 1/ε∞ = 0.205 of unscreened exact exchange; the middle-range hybrid HISS; or plain r²SCAN, whose gap is too narrow. The cell has 144 sites, on r²SCAN's lattice, with one mean-value k-point and smooth cutoffs centred on 510 eV (HSE06 and HISS) and 540 eV (DD-r²SCAN and r²SCAN). Each charge's start came from a search of many sites, shapes and spins in r²SCAN and HSE06, on an earlier build. HSE06 relaxed those starts. To find two states that a downhill path joins, one charge's structure is then given the other charge and relaxed. Each method relaxed both states at those spins, and followed each along the line through the minima, with closed shells kept unpolarised. Lower electronic states were searched for at both minima's structures, and not at the other points. The points take a looser SCF tolerance than the default, which moved a test's energy by under 0.2 meV. Where the carrier leaves its orbital on the defect, the difference of the two curves is extended as a straight line. Levels have Kumagai and Oba's correction (Phys. Rev. B 89, 195205), and count from that method's own band edges. The ions beyond the cell are added, as a second vibration that a point charge displaces, to the relaxation energies, Huang–Rhys factors, light, barriers and cross-sections. Cross-sections follow Alkauskas, Yan and Van de Walle (Phys. Rev. B 90, 075202), on each method's anharmonic curves. All take HSE06's electron–phonon coupling with the bands within 26 meV of the edge, uncorrected for the cell's charge, and a point charge's Sommerfeld factor at HSE06's harmonic mean mass. That analysis is by our own code. There is no spin–orbit coupling, dispersion term, vibrational entropy or narrowing of the gap by vibrations.", "lab_check": {"result": "This kind missed most of the marks that were set before it was compared with measurements. Only its levels passed. The figures are HSE06's, mostly for Si, Ge and GaN, and no gate oxide or silicon nitride was checked.", "levels": "Passed in HSE06 and DD-r²SCAN, and missed in the other two. 55 of 57 were found, and missed by 0.13 eV on average (10% of the gap), and by up to 0.67. DD-r²SCAN's missed by 0.13, HISS's by 0.18 and r²SCAN's by 0.28. Differences within a host missed by 0.14 eV, which is 90% of their mean size, though those over 0.2 eV had the right sign in 93% of pairs. The only three in oxides (Ga₂O₃ and ZnO) were all about 0.4 eV too shallow (34 to 71% of their depth). HSE06's gaps of GaN and AlN are 8% too narrow, and the other hybrids' 5 to 16% too wide. Oxides' gaps may be further off.", "relaxation_energies": "Missed. 20 were too large by 0.17 eV on average (53% of the measured mean), as an offset and not a factor, and the other hybrids' were larger still. In GaN about 0.07 eV of that comes from how the measured ones are defined. Changes within a host were good to 28%, and those over 0.1 eV had the right sign in 96% of pairs. Ten phonon energies were 37% too low, largely as they leave out the ions beyond the cell.", "light": "Missed. All 16 energies were too low, by 0.45 eV on average (17%; DD-r²SCAN's missed by 12% and HISS's by 11%) and by up to 1.3 in ZnO, though changes over 0.2 eV within a host all had the right sign. Ten widths in GaN were within 11% on average, but their order was unreliable.", "cross_sections": "Missed badly. 30 of 44 got a value. The 16 that release under three times their relaxation energy were off by a median factor of 10, and by up to 10⁵. The other 14 were off by a median factor of about 6,000, and by up to 10¹⁰ or more, nearly all too low, as were all 7 at attractive centres.", "barriers": "Missed. The cross-sections' own had a value for only 11, which missed by 0.02 eV on average, or as much as their size. Of the 16 classical barriers on the curves, 8 were under 0.1 eV, and the rest were 0.12 to 2.3 eV. So a high barrier or a small cross-section here doesn't show that the real capture is slow."}, "known_error": "A random sample, of 69 levels of 25 defects, was repeated in HSE06 in a cell about twice as large, at one k-point. In gaps over 2 eV the levels moved by 0.3% of the gap on average, the relaxation energies by 1.5% of their mean and the barriers by 5% of theirs. In narrower gaps those were 1.3%, 7% and 27%, the last mostly in a few cases. Cross-sections typically moved under twofold, but at worst by over 10⁵ (in Ge). By the later, fuller set of those repeats, about one in nine distances between the minima, and one in seven Huang–Rhys factors, moved by 10% or more. Searching 26 crossings in all coordinates changed their barriers by about 20% of their mean, and lowered 5 by over 0.1 eV. In a small cell, VASP's HSE06 repeated 172 sums of the two relaxation energies to 0.3% of their mean in the wider gaps, and to 0.5% in the narrower. In one more it ended in another electronic state, and was 55% higher. A barrier that rests on an extended curve is rough. Searching 61 defects again, with three times the random moves, found a lower state at 7 of their 183 stable charges (4%).", "definitions": "Q is the mass-weighted distance along the straight line from the higher charge's minimum (x = 0) to the lower's (x = 1). A charge's relaxation energy is its energy at the other's structure above its own minimum. Its phonon energy is from the cell's curvature along Q about that minimum, and its Huang–Rhys factor counts the phonons in its relaxation. A barrier on the curves is the least classical energy at which the two states meet, with the carrier at its band's edge. Tunnelling or a crossing off the line can make a real activation energy far lower, and a repulsive centre's field adds to it. Marcus's is (released − λ)²/4λ, for the mean relaxation energy λ, where the two are within twofold. A capture is inverted if it releases more than the final charge's relaxation energy. Light's energies are vertical ones, between the level and that band's edge. They're given where they lie in the gap and both charges keep the carrier on the defect, and don't show that it glows. A width is at half height, for a Gaussian. It takes one vibration along the line for all those in the cell, and so is narrower than they would give wherever soft and stiff ones both take part. A cross-section is for direct capture by many phonons alone, into one final structure, and is the coefficient over √(3kT/m), with the density-of-states mass. It leaves out capture through excited or hydrogen-like states, other vibrations, Auger capture and light, so a real one can be far larger. The carrier is taken to be in its band, though many oxides trap holes by themselves. A host's atom between the sites, with an empty site beside it, has sometimes just swung aside by about 1 Å, with its bonds whole. A small v is a vacancy.", "notes_with_values_in_HSE06_unless_they_name_another_method": ["In this host HSE06 traps a hole with no defect, about 0.35 eV from its band's edge. So a defect binds one only by as much as its level is deeper than that."], "band_gap_eV": {"HSE06": 5.62, "DD-r²SCAN": 6.33, "HISS": 6.49, "r²SCAN": 4.47}, "level_above_valence_band_eV": {"HSE06": 4.44, "DD-r²SCAN": 4.78, "HISS": 5.1, "r²SCAN": 3.61}, "distance_between_the_minima_u½Å": {"HSE06": 2.91, "DD-r²SCAN": 2.93, "HISS": 2.95, "r²SCAN": 2.85}, "longest_move_of_an_atom_Å": {"HSE06": 0.23, "DD-r²SCAN": 0.24, "HISS": 0.24, "r²SCAN": 0.23}, "part_of_each_relaxation_energy_from_ions_beyond_the_cell_eV": 0.29, "states": [{"charge": 0, "net_spin_μB": 0, "structure_in_HSE06": "One Mg lies 0.32 Å from a 7-fold site of Hf, with 6 O at 2.03 to 2.45 Å. A 3-fold site of O is empty, 2.34 Å from the Mg.", "relaxation_energy_eV": {"HSE06": 1.16, "DD-r²SCAN": 1.19, "HISS": 1.25, "r²SCAN": 1.08}, "phonon_energy_meV": {"HSE06": 29, "DD-r²SCAN": 30, "HISS": 30, "r²SCAN": 29}, "Huang_Rhys_factor": {"HSE06": 33.0, "DD-r²SCAN": 34.0, "HISS": 35.0, "r²SCAN": 31.0}}, {"charge": -1, "net_spin_μB": 1, "structure_in_HSE06": "One Mg lies on a 7-fold site of Hf, with 6 O at 2.09 to 2.49 Å. A 3-fold site of O is empty, 2.23 Å from the Mg.", "relaxation_energy_eV": {"HSE06": 1.06, "DD-r²SCAN": 1.11, "HISS": 1.17, "r²SCAN": 0.96}, "phonon_energy_meV": {"HSE06": 29, "DD-r²SCAN": 30, "HISS": 30, "r²SCAN": 28}, "Huang_Rhys_factor": {"HSE06": 30.0, "DD-r²SCAN": 32.0, "HISS": 33.0, "r²SCAN": 27.0}}], "electron_capture": {"reaction": "Mg_Hf–v_O(0) + e⁻ → Mg_Hf–v_O(-1)", "centre": "neutral", "energy_released_eV": {"HSE06": 1.18, "DD-r²SCAN": 1.55, "HISS": 1.39, "r²SCAN": 0.86}, "barrier_rests_on_an_extended_curve_in": "HSE06, DD-r²SCAN and HISS", "barrier_on_the_curves_eV": {"HSE06": 0.0, "DD-r²SCAN": 0.05, "HISS": 0.01, "r²SCAN": 0.0}, "Marcus's_barrier_eV": {"HSE06": 0.0, "DD-r²SCAN": 0.03, "HISS": 0.01, "r²SCAN": 0.01}, "emitted_light_eV": {"HSE06": 0.11, "DD-r²SCAN": 0.44, "HISS": 0.23}, "absorbed_light_that_frees_the_carrier_eV": {"HSE06": 2.34, "DD-r²SCAN": 2.74, "HISS": 2.64, "r²SCAN": 1.95}, "doubts_on_the_cross_section": "A value over 2.4e-14 cm² passes what s-wave scattering allows at 300 K, so it only shows that the capture is very fast.", "direct_multiphonon_cross_section_at_300_K_cm²": {"HSE06": 3.1e-14, "DD-r²SCAN": 9.7e-15, "HISS": 2.4e-14, "r²SCAN": 3.1e-14}, "its_range_among_the_hybrids_in_decades": 0.5, "in_HSE06": {"coupling_eV_per_u½Å": 0.037, "coupling_taken_at": "Mg_Hf–v_O(-1)", "Sommerfeld_factor_at_300_K": 1.0, "coefficient_at_300_K_cm³_per_s": 2.7e-07, "cross_section_cm²": {"150 K": 4.7e-14, "450 K": 2.4e-14}, "its_activation_energy_near_300_K_eV": -0.02}}, "hole_capture": {"reaction": "Mg_Hf–v_O(-1) + h⁺ → Mg_Hf–v_O(0)", "centre": "attractive", "energy_released_eV": {"HSE06": 4.44, "DD-r²SCAN": 4.78, "HISS": 5.1, "r²SCAN": 3.61}, "barrier_on_the_curves_eV": {"HSE06": "over 2.5", "DD-r²SCAN": "over 2.5", "HISS": "over 2.5"}, "Marcus's_barrier_eV": {"HSE06": 2.5, "DD-r²SCAN": "over 2.5", "HISS": "over 2.5", "r²SCAN": 1.63}, "emitted_light_eV": {"HSE06": 3.28, "DD-r²SCAN": 3.59, "HISS": 3.85, "r²SCAN": 2.52}, "its_width_at_0_K_eV": {"HSE06": 0.52, "DD-r²SCAN": 0.53, "HISS": 0.54, "r²SCAN": 0.51}, "absorbed_light_that_frees_the_carrier_eV": {"HSE06": 5.51, "DD-r²SCAN": 5.89, "HISS": 6.27}, "doubts_on_the_cross_section": "In HSE06 the capture releases over three times its relaxation energy, where one vibration gives far too little, and other routes usually take over. The coupling along the line is very weak, as it is where symmetry forbids it, so other vibrations, or a band just past the edge, may carry the capture. An attractive centre often captures much faster through its hydrogen-like states.", "direct_multiphonon_cross_section_at_300_K_cm²": {"HSE06": "under 1e-24", "DD-r²SCAN": "under 1e-24", "HISS": "under 1e-24", "r²SCAN": "under 1e-24"}, "in_HSE06": {"coupling_eV_per_u½Å": 0.0018, "coupling_taken_at": "Mg_Hf–v_O(0)", "Sommerfeld_factor_at_300_K": 9.0}}, "agreement_between_methods": {"the_level_lies": {"in the gap's upper half": "HSE06, DD-r²SCAN, HISS and r²SCAN"}, "the_lower_barrier_on_the_curves_is": {"the electron's": "HSE06, DD-r²SCAN, HISS and r²SCAN"}, "the_electron's_capture_is": {"inverted": "HSE06, DD-r²SCAN and HISS", "not inverted": "r²SCAN"}, "the_hole's_capture_is": {"inverted": "HSE06, DD-r²SCAN, HISS and r²SCAN"}, "range_of_λ_among_the_hybrids_as_percent_of_its_mean": 8}, "atoms_in_HSE06": {"orbital_that_takes_the_carrier": "By Löwdin's projections at x = 0.5 and one k-point, which can make like atoms differ, it has 38% on Zr1 (mostly d), 22% on Hf1 (mostly d) and 7% on Mg1 (mostly s), and 3% on the half of the atoms that is furthest from the defect.", "bonds_and_near_distances_that_change_most_Å_from_0_to_-1": ["Zr1–Hf1 3.815 → 3.581", "Zr1–Mg1 4.175 → 3.967", "Hf1–Mg1 4.212 → 4.017", "Hf1–O11 3.001 → 3.156", "Zr2–O6 2.297 → 2.159", "O10–Zr1 2.122 → 2.232", "Hf2–O6 2.417 → 2.327", "O1–Mg1 2.032 → 2.097", "O4–Mg1 2.125 → 2.183"], "shortest_distances_between_a_vacancy's_neighbours_Å": ["Zr–Hf 3.82 → 3.58 (3.43 in the perfect crystal)", "Zr–Mg 4.18 → 3.97 (3.72 in the perfect crystal)", "Hf–Mg 4.21 → 4.02 (3.77 in the perfect crystal)"], "columns": "atom | place at x = 0, in Å from the defect's middle | move to x = 1, in Å | moments at x = 0 and 1, in μB | Bader charges likewise", "nearest_atoms": ["Mg1 | 0.53 -0.94 0.45 | -0.04 0.10 -0.03 | 0.00 0.09 | 1.76 1.75", "O1 | 1.67 -2.16 1.61 | -0.02 0.02 -0.03 | 0.00 0.00 | -1.42 -1.41", "O2 | -1.01 -1.77 1.54 | -0.02 0.02 -0.01 | 0.00 0.00 | -1.41 -1.41", "O3 | 1.89 0.35 -0.52 | 0.11 -0.02 0.01 | 0.00 0.03 | -1.44 -1.44", "O4 | 1.48 -2.18 -0.99 | -0.02 0.01 -0.01 | 0.00 0.00 | -1.43 -1.42", "O5 | 0.91 0.27 2.16 | 0.00 0.00 0.01 | 0.00 0.01 | -1.39 -1.40", "O6 | -1.22 2.97 -0.98 | -0.03 0.23 -0.02 | 0.00 0.04 | -1.41 -1.45", "Hf1 | -2.46 2.02 0.38 | 0.11 -0.02 -0.07 | 0.00 0.22 | 2.74 2.56", "Zr1 | 0.11 2.04 -2.44 | -0.06 -0.06 0.10 | 0.00 0.32 | 2.70 2.38", "O7 | -1.24 -1.73 -1.05 | -0.04 -0.06 -0.01 | 0.00 0.02 | -1.40 -1.40", "O8 | -3.05 0.30 -0.48 | -0.04 -0.01 0.03 | 0.00 0.02 | -1.39 -1.40", "O9 | -1.69 0.93 1.97 | -0.05 0.03 0.07 | 0.00 0.02 | -1.38 -1.39", "Hf2 | 0.36 4.29 0.28 | 0.00 0.01 -0.01 | 0.00 0.01 | 2.77 2.77", "Zr2 | -2.60 4.32 -2.23 | 0.00 0.00 -0.03 | 0.00 0.01 | 2.74 2.73", "O11 | -4.32 0.32 2.01 | -0.04 -0.04 0.04 | 0.00 0.00 | -1.38 -1.37"]}, "curves_in_HSE06": {"columns": "x | Q in u½Å | the cell's energy in eV above its own minimum, of Mg_Hf–v_O(0) | of Mg_Hf–v_O(-1). Brackets mark a point that the curve leaves out, as one charge's electrons are changing their state there or before it, and a dash one that wasn't obtained.", "points": ["-1.71 | -4.96 | 2.603 | –", "-1.26 | -3.65 | 1.402 | –", "-0.83 | -2.40 | 0.602 | –", "-0.40 | -1.16 | 0.141 | (1.314)", "0.00 | 0.00 | 0.000 | 0.778", "0.25 | 0.73 | 0.055 | 0.453", "0.50 | 1.45 | 0.219 | 0.206", "0.75 | 2.18 | 0.492 | 0.053", "1.00 | 2.91 | 0.872 | 0.000", "1.41 | 4.09 | 1.725 | 0.147", "1.82 | 5.30 | 2.876 | 0.606", "2.24 | 6.52 | 4.328 | 1.404", "2.68 | 7.80 | 6.133 | 2.602"]}, "host_crystal": {"primitive_cell_Å": ["0.0000 5.0511 0.0000", "-0.0077 0.0000 5.0781", "5.2654 0.0000 -0.0080"], "supercell_matrix": [[-2, 1, -1], [1, -2, -1], [-1, -2, 1]], "nearest_image_Å": 12.5, "means_over_directions_in_r²SCAN": {"optical_permittivity": 4.88, "static_permittivity": 23.6, "mean_longitudinal_optical_phonon_meV": 83}, "masses_of_one_band_and_valley_in_HSE06": {"electron": {"density_of_states": 1.8, "harmonic_mean": 1.8}, "hole": {"density_of_states": 2.5, "harmonic_mean": 1.7}}}, "run_times": ["HSE06 relaxation and search for lower electronic states in our DFT code, 3 runs (143 atoms): 28 to 31 s each on one H100.", "HSE06 in our DFT code: both charges' relaxations, the points of both curves, and the searches for lower electronic states (143 atoms): 184 s on one H100.", "HSE06 relaxation of the perfect supercell, and band edges in the primitive cell, in our DFT code (144 atoms): 24 s on one H200.", "HSE06 electron–phonon couplings with the band edges in our DFT code (143 atoms): 141 s on one H100.", "DD-r²SCAN in our DFT code: both charges' relaxations, the points of both curves, and the searches for lower electronic states (143 atoms): 243 s on one H100.", "DD-r²SCAN relaxation of the perfect supercell, and band edges in the primitive cell, in our DFT code (144 atoms): 24 s on one H200.", "HISS in our DFT code: both charges' relaxations, the points of both curves, and the searches for lower electronic states (143 atoms): 318 s on one H100.", "HISS relaxation of the perfect supercell, and band edges in the primitive cell, in our DFT code (144 atoms): 34 s on one H200.", "r²SCAN in our DFT code: both charges' relaxations, the points of both curves, and the searches for lower electronic states (143 atoms): 854 s on 32 vCPUs (AMD EPYC 9755).", "r²SCAN relaxation of the perfect supercell, and band edges in the primitive cell, in our DFT code (144 atoms): 17 s on 32 vCPUs (AMD EPYC)."]}